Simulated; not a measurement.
{"formula": "Ti8CN2", "space_group": "C2/m", "property": "electric field gradients and quadrupole couplings", "method": {"name": "r²SCAN", "program": "dft", "known_error": "In our tests on 74 crystals, none a known magnet or with a U, 83 quadrupole couplings lay typically 10% from the measured ones, but small ones can be far off, and in four salts with nearly degenerate d orbitals Fe's Mössbauer splittings were mostly 1.6 to 3 times too large."}, "notes": ["The gradients are for atoms at rest. Vzz is the tensor's principal value of largest size. A coupling is the size of eQVzz/h, for the isotope's tabulated quadrupole moment Q (Stone, IAEA, INDC(NDS)-0833, 2021). A site's number counts its element's sites in the structure's order.", "The gradients are those of the magnetic state, whose order, uneven filling of the orbitals or slight distortion can give a site a gradient or an asymmetry that the structure's symmetry forbids. Where it makes a site's atoms differ, the largest is given. An NQR line leaves out the hyperfine field of that order, which would split it."], "caution": "Some of these results are doubtful; see the notes after them.", "values": {"sites": {"Ti1": {"Vzz_1e21_V_per_m2": -8.39, "asymmetry": 0.0, "isotope": "49Ti", "quadrupole_coupling_size_MHz": 50.1, "highest_NQR_line_MHz": 10.7}, "Ti2": {"Vzz_1e21_V_per_m2": -2.79, "asymmetry": 0.13, "isotope": "49Ti", "quadrupole_coupling_size_MHz": 16.6, "highest_NQR_line_MHz": 3.56}, "Ti3": {"Vzz_1e21_V_per_m2": -6.43, "asymmetry": 0.54, "isotope": "49Ti", "quadrupole_coupling_size_MHz": 38.4, "highest_NQR_line_MHz": 7.97}, "C": {"Vzz_1e21_V_per_m2": 0.55, "asymmetry": 0.4}, "N": {"Vzz_1e21_V_per_m2": -1.08, "asymmetry": 0.26, "Vzz_axis": "towards a neighbouring Ti", "isotope": "14N", "quadrupole_coupling_size_MHz": 0.532, "highest_NQR_line_MHz": 0.434}}}, "structure": {"cell": {"a": 10.303, "b": 5.997, "c": 5.111, "beta": 108.33}, "sites": [["Ti", "4i", 0.1271, 0, 0.7525], ["Ti", "4i", 0.3782, 0, 0.2693], ["Ti", "8j", 0.1292, 0.2414, 0.2543], ["C", "2a", 0, 0, 0], ["N", "4i", 0.2538, 0, 0.511]], "relaxed_in": "r²SCAN", "starting_structure": "a calculated one from the Alexandria database"}, "ground_state": {"method": "r²SCAN", "program": "dft", "energy_above_hull_meV_per_atom": 100, "magnetic_order": "antiferromagnetic", "kind_of_order_is_decided_in_this_method": false}, "notes_on_the_results": {"notes": ["By Löwdin's projections, N's p orbital along the axis of Vzz holds 1.44 electrons, and the two across it 1.42 each on average. These counts move charge from anions to cations, so they compare only between sites with like neighbours, and to about 0.03 electron. In our tests an imbalance of under 0.2 electron followed the gradient poorly.", "At Ti1, Ti2, Ti3 and C, a coarser mesh of k-points may change the gradient by up to a quarter, or by 0.04 × 10²¹ V/m² where it is small.", "The remaining notes are on the crystal's structure and ground state.", "The magnetic order is undecided, since the lowest states are too close to rank with confidence. Only some starts reach its moments, and DFT often gives such a metal moments that the real one lacks, so this one's may not be real."]}, "run_times": {"this_property": ["r²SCAN single point with electric field gradients, 2 runs (22 atoms, spin-polarised): 1.9 min (324 k-points) and 3.4 min (720 k-points) on 16 vCPUs (AMD EPYC).", "r²SCAN single point (22 atoms, 375 k-points, spin-polarised): 2.6 min on 16 vCPUs (AMD EPYC).", "Together these used 2.1 vCPU-hours."]}}